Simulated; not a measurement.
{"formula": "ZrTiZn2", "space_group": "P4/mmm", "property": "plasma frequency and Fermi velocity", "method": {"name": "r²SCAN", "program": "The DFT code and BoltzTraP2 26.3.1", "known_error": "In our tests on 28 metals, its plasma frequencies missed the measured ones by 13% in the median and were mostly too high, most of all in the magnets Fe and FeSn, at 1.7 and 2.6 times the measured."}, "notes": ["BoltzTraP2 interpolated the bands from 1738 irreducible k-points. The sums over the Fermi surface are at 300 K, without spin–orbit coupling. The plasma frequency is Drude's, unscreened. All electrons are taken to have one mean free path λ, which isn't calculated. Correlations that make electrons heavier are left out."], "caution": "The crystal's structure or ground state is in some doubt; see the notes after the results.", "values": {"plasma_frequency_eV": 1.77, "rms_fermi_velocity_1e5_m_per_s": 3.45, "resistivity_times_mean_free_path_1e-16_ohm_m2": 55.7, "lowest_plasma_frequency_eV": 1.63, "highest_plasma_frequency_eV": 1.84, "resistivity_times_mean_free_path_along_best_axis_1e-16_ohm_m2": 52.5, "resistivity_times_mean_free_path_along_worst_axis_1e-16_ohm_m2": 63.6}, "structure": {"cell": {"a": 3.214, "c": 6.481}, "sites": [["Zr", "1a", 0, 0, 0], ["Ti", "1b", 0, 0, 0.5], ["Zn", "2h", 0.5, 0.5, 0.2748]], "relaxed_in": "r²SCAN", "starting_structure": "a calculated one from the Alexandria database"}, "ground_state": {"method": "r²SCAN", "program": "dft", "energy_above_hull_meV_per_atom": 19, "magnetic_order": "none"}, "notes_on_the_results": {"notes": ["The plasma frequency is 1.84 eV in the ab plane and 1.63 along c, with a root mean square of 1.77. On their own k-mesh, these sums have 0.17 states per eV and atom at the Fermi level.", "The resistivity times λ is 52.5 × 10⁻¹⁶ Ω m² in the ab plane and 63.6 along c, with a harmonic mean of 55.7.", "The remaining notes are on the crystal's structure and ground state.", "Learned potentials relaxed some other structures of this formula and put them higher, and DFT didn't calculate them, so one may still be lower."]}, "run_times": {"this_property": ["r²SCAN single point with band energies, 6 runs (4 atoms, 648 k-points): from 12 s (bands at 108 k-points) to 21 s (bands at 671 k-points) on 4 vCPUs (AMD EPYC), summing to 89 s.", "r²SCAN single point with band energies (4 atoms, 648 k-points, bands at 1,738 k-points): 12 s on 16 vCPUs (AMD EPYC).", "BoltzTraP2, band interpolation and Boltzmann transport, 4 runs (4 atoms, 4 bands): from 4 s (108 irreducible k-points) to 24 s (1,738 irreducible k-points) on 4 vCPUs (AMD EPYC), summing to 40 s.", "Together these used 12 vCPU-minutes."]}}